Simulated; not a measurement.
{"formula": "SrRh2Si", "space_group": "Pmmn", "property": "optical response and colour of a metal", "method": {"name": "r²SCAN", "program": "dft", "known_error": "In our tests on 21 metals, its reflectance near 633 nm missed the measured one by 4 percentage points in the median, but by 19 to 28 in copper, TiN and AuAl₂, and in an earlier test by 38 in VN."}, "notes": ["The spectrum is that of independent particles, without local fields or spin–orbit coupling. The free electrons' damping isn't calculated, but taken as 0.1 eV. The transitions between bands are smeared by 0.1 eV, and their lifetimes, which would smooth peaks and dips, are left out.", "A reflectance is a flat surface's at normal incidence, and the colour is that of its mirror reflection in daylight. They and ε are means over polarisations. The film is free-standing and has that mean ε, and the sunlight is AM1.5G. The sphere is far smaller than the wavelength, and a value for a range is a mean over photon energy.", "The lowest plasmon is taken as the first energy at which ε₁ rises through zero with an ε₂ under 2, or under 5 if that zero is sharp. The strongest peak of energy loss can lie far higher. Over 8 eV ε₁ often grazes zero, so the plasmon can be many eV wide, and another zero could have counted. Its energy hasn't been tested against measurement."], "caution": "The crystal's structure or ground state is in some doubt; see the notes after the results.", "values": {"unscreened_plasma_energy_of_free_electrons_eV": 3.06, "least_unscreened_plasma_energy_over_polarisations_eV": 2.03, "polarisation_of_plasmon_and_onset": "along a", "lowest_plasmon_eV": 12.44, "interband_onset_eV": null, "reflectance_percent": {"450 nm": 44, "550 nm": 49, "633 nm": 56, "650 nm": 56}, "permittivity_at_633_nm": {"ε1": -0.76, "ε2": 16}, "interband_ε2": {"0.5 eV": 35, "0.75 eV": 35, "1 eV": 26, "1.25 eV": 23, "1.5 eV": 20, "2 eV": 16, "3 eV": 11, "5 eV": 5.6}, "plasmonic_quality_−ε1/ε2_at_633_nm": 0.05, "colour_CIELAB": {"L*": 76, "a*": 2, "b*": 6, "C*": 7}, "sunlight_absorbed_by_an_opaque_piece_percent": 48, "daylight_through_a_10_nm_film_percent": 31, "width_of_hyperbolic_range_eV": 0.0, "absorption_of_a_small_sphere_in_water_um2_per_um3": {"400 to 700 nm": 19, "700 to 1350 nm": 4.6}, "mean_interband_ε2_from_800_to_2500_nm": 28}, "structure": {"origin_choice": 2, "cell": {"a": 3.997, "b": 6.076, "c": 6.449}, "sites": [["Sr", "2a", 0.25, 0.25, 0.1141], ["Rh", "4e", 0.25, 0.0288, 0.6438], ["Si", "2b", 0.25, 0.75, 0.374]], "relaxed_in": "r²SCAN", "starting_structure": "a calculated one from the Alexandria database"}, "ground_state": {"method": "r²SCAN", "program": "dft", "energy_above_hull_meV_per_atom": 94, "magnetic_order": "none"}, "notes_on_the_results": {"notes": ["The free electrons' plasma energy is 3.06 eV (3.7 along a, 3.2 along b and 2.0 along c). The plasmon is given for light polarised along a, where the crystal conducts best. That polarisation's ε₁ first rises through zero at 2.76 eV, but with an ε₂ of 9.1 that is too damped to count as a plasmon. The lowest zero that is sharp, or has little loss, is the plasmon at 12.44 eV.", "For light polarised along a, the ε₂ of the transitions between bands is already over 1 at 0.3 eV, the lowest energy that is looked at, so no onset is given. A clear window, in which it stays under 1 just above the plasmon, is looked for only where the plasmon lies under 5 eV.", "At 633 nm, by axis, ε is −8.8 + 11i along a, −2.6 + 23i along b and 9.2 + 16i along c. Depending on the polarisation, it reflects 65% along a, 58% along b and 45% along c, a contrast of 20 points.", "The absorption of a small sphere of it in water has no strong, clear peak between 0.5 and 5 eV, but rises to 82 μm² per μm³ by 5 eV. The sphere's plasmon needs ε₁ near −3.5 and a small ε₂.", "From 0.52 eV to 4.50 eV, ε₁ is negative for one polarisation and positive for another, and that is the widest of several such stretches. But to count as hyperbolic it has to be larger in size than ε₂ in both, and no such range is 0.05 eV wide. Within that stretch it comes nearest at 1.66 eV, where ε is −16 + 20i along a, 8.5 + 27i along b and 12 + 15i along c.", "The remaining notes are on the crystal's structure and ground state.", "Another structure of this formula, one built by analogy with a form of CaRh₂Si, in space group P6_3/mmc, lies 84 meV per atom below the crystal."]}, "run_times": {"this_property": ["r²SCAN single point with independent-particle optics (8 atoms, 400 k-points, 200-point k-mesh for the optics, 126 bands, k·p interpolation between the k-points): 2.2 min on 4 vCPUs (Intel Xeon)."]}}